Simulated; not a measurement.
{"material": "V₃Sn on Si(001)", "family": "metallic compounds on silicon and germanium", "design": {"semiconductor": "Si", "face": "(001)", "contact": "V3Sn"}, "name": "V₃Sn on Si(001)", "semiconductor": "Si", "semiconductor_face": "(001)", "contact": "V3Sn", "contact_structure": "relaxed from COD 1540204", "contact_space_group": "Pm-3n", "spin": "none, so any magnetic order is left out", "terminating_element": null, "segregated_element": null, "method": "Periodic cells of alternating semiconductor and contact, each with two interfaces and its own orientation of the contact, which takes the strain. The learned potential PET-MAD chose each cell's endings and arrangement. Our DFT code then relaxed all but the semiconductor's middle in r²SCAN (PAW, 480 eV). A barrier joins r²SCAN's Fermi level to the bulk's HSE06 band edges through the electrostatic potential in that middle, with spin–orbit coupling in the valence edge. It and the interface energy are means of the cell's two interfaces. The interface energy is against the bulk semiconductor and the strained contact, whose strain energy is the learned potential's, at the chemical potentials given, which are in the middle of any range that is left free, and against the pure element for any added atoms. That with no reservoir has each cell at the potentials that favour it least, of those that the two crystals allow. A relaxation has settled once its forces are under 0.12 eV/Å and the next step promises under 0.03 eV, or once they are under 0.35 eV/Å and two steps have gained under 0.03 eV.", "check_against_measurements": {"summary": "This method failed its comparison with measurements on such contacts. Against published barriers of 12 compound contacts on Si and Ge, half of them sputtered nitrides and most with one reading, it was 0.30 eV off (root mean square). The difference between two contacts was 0.36 eV off, which is worse than the 0.26 eV of predicting none, and had the right sign in only 7 of 18 pairs that differ by 0.2 eV or more. Three of the nitrides, including the worst miss, had an amorphous layer at the interface, which the calculation lacks, but it fails without them too. SiGe and interface energies are unchecked. So these values are this method's, and aren't known to be a real contact's.", "properties": {}}, "notes": ["every interface is clean and at 0 K; the search lets the outer 3 to 4 Å of each crystal mix, which for a reactive metal can take up most or all of the contact, as that may be only 11 Å thick", "the search is short and can miss the lowest arrangement, and the barriers have no image lowering or band bending", "the k-mesh is shifted to leave out the zone's centre, so states at a band's very edge aren't sampled; a negative barrier means that the Fermi level lies in the band, and its size is rough", "VASP supplied the band edges' small steps from the k-mesh to the true extrema, and the spin–orbit shift"], "caution": "Some of these results are doubtful; see the notes after them.", "electron_barrier_eV": 0.45, "hole_barrier_eV": 0.67, "hse06_band_gap_eV": 1.12, "interface_energy_J_per_m2": 0.98, "interface_energy_with_no_reservoir_J_per_m2": 1.03, "values_are": "means over the cells", "cells_without_a_result": 0, "barrier_standard_error_eV": 0.14, "barrier_standard_error_is": "from the difference between a cell's two interfaces", "chemical_potentials_against_the_elements_eV": {"Si": 0.0, "V": -0.09, "Sn": -0.27}, "cells": [{"contact_face": "(100)", "contact_strains_percent": [-1.4, -1.4], "area_angstrom2": 118.4, "formula": "Si144Sn24V80", "electron_barrier_eV": 0.45, "hole_barrier_eV": 0.67, "interface_energy_J_per_m2": 0.98, "rough_electron_barriers_at_the_semiconductors_upper_and_lower_faces_from_the_field_in_its_middle_eV": [0.59, 0.31], "k_mesh": [4, 4, 1], "largest_force_eV_per_angstrom": 0.071, "relaxation_settled": true, "thickest_mixed_layer_angstrom": 2.2, "contact_atoms": 104, "contact_atoms_over_3.6_angstrom_from_the_semiconductors": 59, "structure_from_the_learned_potential": {"lattice_angstrom": [[7.693, 7.693, 0.0], [-7.693, 7.693, 0.0], [3.097, -1.117, 36.919]], "species": ["V", "V", "V", "V", "V", "V", "V", "V", "V", "V", "V", "V", "Sn", "Sn", "V", "V", "Sn", "Sn", "V", "Sn", "Si", "Si", "V", "Si", "V", "V", "Si", "Si", "Si", "Si", "Si", "Si", "V", "Si", "Si", "Si", "Si", "Si", "Si", "Si", "Si", "Si", "Si", "Si", "Si", "Si", "Si", "Si", "Si", "Si", "Si", "Si", "Si", "Si", "Si", "Si", "Si", "Si", "Si", "Si", "Si", "Si", "Si", "Si", "Si", "Si", "Si", "Si", "Si", "Si", "Si", "Si", "Si", "Si", "Si", "Si", "Si", "Si", "Si", "Si", "Si", "Si", "Si", "Si", "Si", "Si", "Si", "Si", "Si", "Si", "Si", "Si", "Si", "Si", "Si", "Si", "Si", "Si", "Si", "Si", "Si", "Si", "Si", "Si", "Si", "Si", "Si", "Si", "Si", "Si", "Si", "Si", "Si", "Si", "Si", "Si", "Si", "Si", "Si", "Si", "Si", "Si", "Si", "Si", "Si", "Si", "Si", "Si", "Si", "Si", "Si", "Si", "Si", "Si", "Si", "Si", "Si", "Si", "Si", "Si", "Si", "Si", "Si", "Si", "Si", "Si", "Si", "Si", "Si", "Si", "Si", "Si", "Si", "Si", "Si", "Si", "Si", "Si", "Si", "Si", "Si", "Si", "Si", "Si", "V", "Si", "Si", "Si", "V", "V", "V", "V", "V", "Sn", "Sn", "V", "Sn", "Sn", "V", "V", "V", "V", "Si", "V", "V", "V", "V", "V", "V", "V", "V", "V", "V", "V", "V", "V", "V", "V", "Sn", "Sn", "Sn", "Sn", "Sn", "V", "V", "V", "V", "V", "V", "V", "V", "V", "V", "V", "V", "V", "V", "V", "V", "V", "V", "V", "V", "Sn", "Sn", "Sn", "Sn", "Sn", "V", "V", "V", "V", "V", "V", "V", "V", "V", "V", "Sn", "Sn", "Sn", "Sn", "Sn", "V", "V", "V", "V", "V"], "cartesian_positions_angstrom": [[-0.554, 8.253, -14.44], [-5.264, 9.844, -14.522], [4.129, 6.681, -14.404], [1.033, 12.904, -14.366], [-2.108, 3.686, -14.315], [-7.053, 7.879, -13.516], [-4.738, 7.229, -13.516], [-3.165, 11.815, -13.488], [1.446, 10.147, -13.247], [2.143, 4.693, -13.302], [-2.396, 6.459, -13.225], [5.992, 8.579, -13.19], [-2.96, 9.176, -13.287], [-4.399, 4.55, -13.204], [-0.902, 10.85, -13.125], [3.72, 9.473, -13.123], [1.816, 7.444, -13.104], [0.169, 2.848, -13.165], [-0.165, 5.59, -13.115], [-1.218, 13.6, -13.077], [-0.57, 8.117, -12.031], [4.226, 7.121, -11.976], [-2.211, 3.723, -11.894], [0.727, 11.932, -11.704], [-5.589, 9.106, -11.687], [-5.827, 6.425, -11.478], [3.399, 3.766, -11.393], [-3.651, 7.41, -11.229], [-0.144, 0.348, -11.22], [-1.368, 5.967, -10.979], [2.938, 10.434, -10.968], [5.104, 9.157, -10.962], [-1.796, 11.66, -10.972], [0.857, 4.726, -10.941], [-0.164, 9.787, -10.42], [-4.002, 5.158, -10.233], [3.937, 5.729, -10.122], [0.288, 2.468, -10.08], [-0.14, 13.532, -10.11], [-3.708, 9.56, -10.08], [1.79, 9.677, -9.035], [1.908, 5.71, -8.974], [-1.681, 1.933, -8.868], [-2.178, 5.782, -8.826], [1.834, 13.43, -8.827], [-1.834, 9.657, -8.773], [-5.607, 9.611, -8.721], [5.746, 5.744, -8.691], [1.886, 7.707, -7.659], [1.87, 11.486, -7.52], [-1.934, 3.848, -7.513], [1.98, 3.896, -7.463], [5.822, 7.738, -7.457], [-1.947, 7.692, -7.472], [-5.755, 7.654, -7.458], [-1.906, 11.525, -7.378], [0.027, -0.006, -6.093], [0.006, 3.847, -6.144], [3.822, 11.53, -6.153], [-3.849, 7.698, -6.098], [-3.842, 11.545, -6.076], [3.812, 7.706, -6.191], [0.021, 7.694, -6.168], [0.025, 11.535, -6.083], [0.0, 1.923, -4.76], [0.0, 5.77, -4.76], [-3.846, 5.77, -4.76], [-3.846, 9.616, -4.76], [3.846, 5.77, -4.76], [3.846, 9.616, -4.76], [0.0, 9.616, -4.76], [0.0, 13.462, -4.76], [-5.77, 5.77, -3.4], [1.923, 1.923, -3.4], [-1.923, 1.923, -3.4], [-1.923, 5.77, -3.4], [-1.923, 9.616, -3.4], [5.77, 5.77, -3.4], [1.923, 5.77, -3.4], [1.923, 9.616, -3.4], [-5.77, 7.693, -2.04], [1.923, 3.846, -2.04], [-1.923, 3.846, -2.04], [-1.923, 7.693, -2.04], [-1.923, 11.539, -2.04], [5.77, 7.693, -2.04], [1.923, 7.693, -2.04], [1.923, 11.539, -2.04], [3.846, 11.539, -0.68], [-3.846, 7.693, -0.68], [0.0, 0.0, -0.68], [0.0, 3.846, -0.68], [0.0, 7.693, -0.68], [0.0, 11.539, -0.68], [3.846, 3.846, -0.68], [3.846, 7.693, -0.68], [-3.846, 5.77, 0.68], [-3.846, 9.616, 0.68], [0.0, 1.923, 0.68], [0.0, 5.77, 0.68], [0.0, 9.616, 0.68], [0.0, 13.462, 0.68], [3.846, 5.77, 0.68], [3.846, 9.616, 0.68], [-1.923, 1.923, 2.04], [-1.923, 5.77, 2.04], [1.923, 13.462, 2.04], [-5.77, 9.616, 2.04], [1.923, 5.77, 2.04], [1.923, 9.616, 2.04], [-1.923, 9.616, 2.04], [5.77, 5.77, 2.04], [-1.923, 3.846, 3.4], [-1.923, 7.693, 3.4], [-5.77, 7.693, 3.4], [1.923, 3.846, 3.4], [1.923, 7.693, 3.4], [1.923, 11.539, 3.4], [-1.923, 11.539, 3.4], [5.77, 7.693, 3.4], [0.0, 0.0, 4.76], [0.0, 3.846, 4.76], [-3.846, 3.846, 4.76], [-3.846, 7.693, 4.76], [3.846, 3.846, 4.76], [3.846, 7.693, 4.76], [0.0, 7.693, 4.76], [0.0, 11.539, 4.76], [0.008, 1.891, 6.15], [-0.09, 5.773, 6.084], [-3.809, 5.772, 6.142], [-3.848, 9.602, 6.158], [3.802, 5.776, 6.062], [3.829, 9.614, 6.141], [0.022, 9.614, 6.146], [0.059, 13.485, 6.117], [5.753, 5.827, 7.334], [1.832, 5.762, 7.346], [-1.898, 9.622, 7.512], [5.755, 9.559, 7.492], [-5.698, 5.793, 7.526], [-5.769, 9.535, 7.559], [1.928, 9.626, 7.563], [-1.921, 5.765, 7.572], [-1.911, 11.657, 8.691], [1.848, 3.873, 8.721], [1.92, 7.597, 8.793], [-1.899, 3.75, 8.863], [5.656, 7.616, 8.869], [-1.901, 7.738, 8.956], [1.953, 11.587, 8.934], [-5.698, 7.633, 9.045], [3.802, 4.482, 9.804], [-0.056, 12.238, 10.047], [-0.114, 14.687, 10.087], [3.717, 6.862, 10.126], [0.04, 3.668, 10.195], [0.088, 7.619, 10.262], [3.9, 11.392, 10.252], [-3.71, 7.783, 10.506], [-2.857, 5.776, 11.433], [-0.19, 5.608, 11.559], [3.475, 9.361, 11.598], [0.651, 9.498, 11.623], [5.51, 7.734, 11.652], [-1.268, 11.097, 11.72], [-3.837, 11.1, 11.825], [0.292, 0.688, 11.946], [-2.141, 8.845, 12.33], [1.153, 3.158, 12.384], [-0.682, 13.529, 12.393], [2.768, 7.004, 12.52], [-3.687, 3.85, 12.7], [1.648, 12.473, 13.491], [-1.301, 3.13, 13.622], [-3.926, 6.658, 13.582], [0.235, 7.756, 13.691], [-4.475, 9.381, 13.707], [2.18, 9.752, 13.724], [-1.752, 5.858, 13.667], [0.687, 5.088, 13.854], [-2.414, 11.489, 13.844], [4.888, 6.339, 13.79], [4.421, 8.88, 13.836], [-6.349, 7.426, 13.961], [-0.191, 10.453, 13.858], [3.004, 4.559, 13.909], [6.7, 8.122, 13.993], [-2.081, 8.702, 14.794], [2.648, 7.094, 14.887], [-0.576, 13.327, 14.936], [0.99, 2.554, 14.984], [-3.659, 4.056, 14.934], [-5.564, 5.936, 16.125], [0.6, 9.028, 16.151], [-0.927, 4.389, 16.209], [5.226, 7.474, 16.149], [-4.011, 10.571, 16.206], [-1.31, 10.968, 16.258], [-2.844, 6.375, 16.121], [3.302, 9.44, 16.257], [1.791, 4.844, 16.32], [-7.454, 7.916, 16.375], [1.389, 11.406, 16.179], [-0.152, 6.744, 16.225], [-1.68, 2.171, 16.276], [4.5, 5.257, 16.176], [-4.757, 8.308, 16.25], [-0.545, 13.268, 17.493], [-2.095, 8.649, 17.421], [-3.591, 4.078, 17.46], [2.563, 7.149, 17.495], [1.006, 2.547, 17.514], [-0.148, 10.614, 18.695], [-1.692, 5.988, 18.596], [4.438, 9.085, 18.767], [2.917, 4.472, 18.777], [-6.315, 7.544, 18.814], [2.201, 9.826, 18.75], [0.648, 5.214, 18.772], [6.806, 8.302, 18.826], [-2.439, 11.384, 18.693], [-3.977, 6.769, 18.598], [1.786, 12.536, 18.709], [0.24, 7.918, 18.668], [-1.305, 3.297, 18.752], [4.863, 6.389, 18.74], [-4.377, 9.469, 18.727], [-0.506, 13.348, 20.0], [-2.054, 8.714, 19.916], [-3.627, 4.023, 19.986], [2.541, 7.149, 19.997], [1.005, 2.533, 20.01], [-5.547, 5.961, 21.263], [0.614, 9.085, 21.126], [-0.893, 4.454, 21.198], [5.229, 7.508, 21.294], [-3.996, 10.58, 21.252], [-1.319, 11.026, 21.121], [-2.832, 6.369, 21.016], [3.311, 9.46, 21.266], [1.799, 4.823, 21.26], [-7.454, 7.94, 21.306], [1.405, 11.414, 21.261], [-0.113, 6.786, 21.171], [-1.688, 2.176, 21.279], [4.481, 5.271, 21.274], [-4.753, 8.313, 21.207]]}, "structure_relaxed_in_r2scan": {"lattice_angstrom": [[7.693, 7.693, 0.0], [-7.693, 7.693, 0.0], [3.149, -1.026, 36.96]], "species": ["V", "V", "V", "V", "V", "V", "V", "V", "V", "V", "V", "V", "Sn", "Sn", "V", "V", "Sn", "Sn", "V", "Sn", "Si", "Si", "V", "Si", "V", "V", "Si", "Si", "Si", "Si", "Si", "Si", "V", "Si", "Si", "Si", "Si", "Si", "Si", "Si", "Si", "Si", "Si", "Si", "Si", "Si", "Si", "Si", "Si", "Si", "Si", "Si", "Si", "Si", "Si", "Si", "Si", "Si", "Si", "Si", "Si", "Si", "Si", "Si", "Si", "Si", "Si", "Si", "Si", "Si", "Si", "Si", "Si", "Si", "Si", "Si", "Si", "Si", "Si", "Si", "Si", "Si", "Si", "Si", "Si", "Si", "Si", "Si", "Si", "Si", "Si", "Si", "Si", "Si", "Si", "Si", "Si", "Si", "Si", "Si", "Si", "Si", "Si", "Si", "Si", "Si", "Si", "Si", "Si", "Si", "Si", "Si", "Si", "Si", "Si", "Si", "Si", "Si", "Si", "Si", "Si", "Si", "Si", "Si", "Si", "Si", "Si", "Si", "Si", "Si", "Si", "Si", "Si", "Si", "Si", "Si", "Si", "Si", "Si", "Si", "Si", "Si", "Si", "Si", "Si", "Si", "Si", "Si", "Si", "Si", "Si", "Si", "Si", "Si", "Si", "Si", "Si", "Si", "Si", "Si", "Si", "Si", "Si", "Si", "V", "Si", "Si", "Si", "V", "V", "V", "V", "V", "Sn", "Sn", "V", "Sn", "Sn", "V", "V", "V", "V", "Si", "V", "V", "V", "V", "V", "V", "V", "V", "V", "V", "V", "V", "V", "V", "V", "Sn", "Sn", "Sn", "Sn", "Sn", "V", "V", "V", "V", "V", "V", "V", "V", "V", "V", "V", "V", "V", "V", "V", "V", "V", "V", "V", "V", "Sn", "Sn", "Sn", "Sn", "Sn", "V", "V", "V", "V", "V", "V", "V", "V", "V", "V", "Sn", "Sn", "Sn", "Sn", "Sn", "V", "V", "V", "V", "V"], "cartesian_positions_angstrom": [[-0.532, 8.194, -14.47], [-5.286, 9.782, -14.5], [4.146, 6.606, -14.456], [1.044, 12.885, -14.306], [-2.136, 3.625, -14.341], [-7.044, 7.837, -13.491], [-4.779, 7.194, -13.505], [-3.185, 11.706, -13.457], [1.435, 10.081, -13.243], [2.133, 4.64, -13.27], [-2.446, 6.39, -13.219], [6.011, 8.514, -13.222], [-2.948, 9.081, -13.337], [-4.395, 4.484, -13.222], [-0.911, 10.75, -12.969], [3.737, 9.402, -13.084], [1.838, 7.407, -13.201], [0.125, 2.841, -13.188], [-0.177, 5.608, -13.076], [-1.247, 13.51, -13.055], [-0.528, 8.044, -12.064], [4.203, 7.048, -12.017], [-2.256, 3.694, -11.833], [0.753, 11.904, -11.708], [-5.614, 9.163, -11.701], [-5.807, 6.342, -11.446], [3.425, 3.829, -11.335], [-3.69, 7.432, -11.219], [-0.117, 0.303, -11.197], [-1.445, 5.905, -10.977], [2.958, 10.416, -10.984], [5.144, 9.081, -10.976], [-1.801, 11.683, -10.772], [0.821, 4.685, -10.929], [-0.202, 9.721, -10.449], [-3.926, 5.113, -10.25], [3.901, 5.791, -10.081], [0.25, 2.463, -10.089], [-0.121, 13.51, -10.108], [-3.74, 9.563, -10.072], [1.779, 9.659, -9.062], [1.86, 5.726, -8.952], [-1.71, 1.929, -8.872], [-2.162, 5.827, -8.791], [1.873, 13.447, -8.832], [-1.849, 9.616, -8.781], [-5.643, 9.597, -8.716], [5.747, 5.779, -8.683], [1.876, 7.717, -7.645], [1.871, 11.488, -7.548], [-1.94, 3.858, -7.523], [1.971, 3.89, -7.466], [5.822, 7.752, -7.43], [-1.933, 7.707, -7.418], [-5.746, 7.648, -7.447], [-1.914, 11.529, -7.405], [0.032, -0.007, -6.084], [-0.001, 3.844, -6.145], [3.817, 11.53, -6.158], [-3.849, 7.701, -6.082], [-3.849, 11.543, -6.083], [3.805, 7.706, -6.181], [0.034, 7.701, -6.141], [0.025, 11.534, -6.102], [0.0, 1.923, -4.76], [0.0, 5.77, -4.76], [-3.846, 5.77, -4.76], [-3.846, 9.616, -4.76], [3.846, 5.77, -4.76], [3.846, 9.616, -4.76], [0.0, 9.616, -4.76], [0.0, 13.462, -4.76], [-5.77, 5.77, -3.4], [1.923, 1.923, -3.4], [-1.923, 1.923, -3.4], [-1.923, 5.77, -3.4], [-1.923, 9.616, -3.4], [5.77, 5.77, -3.4], [1.923, 5.77, -3.4], [1.923, 9.616, -3.4], [-5.77, 7.693, -2.04], [1.923, 3.846, -2.04], [-1.923, 3.846, -2.04], [-1.923, 7.693, -2.04], [-1.923, 11.539, -2.04], [5.77, 7.693, -2.04], [1.923, 7.693, -2.04], [1.923, 11.539, -2.04], [3.846, 11.539, -0.68], [-3.846, 7.693, -0.68], [0.0, 0.0, -0.68], [0.0, 3.846, -0.68], [0.0, 7.693, -0.68], [0.0, 11.539, -0.68], [3.846, 3.846, -0.68], [3.846, 7.693, -0.68], [-3.846, 5.77, 0.68], [-3.846, 9.616, 0.68], [0.0, 1.923, 0.68], [0.0, 5.77, 0.68], [0.0, 9.616, 0.68], [0.0, 13.462, 0.68], [3.846, 5.77, 0.68], [3.846, 9.616, 0.68], [-1.923, 1.923, 2.04], [-1.923, 5.77, 2.04], [1.923, 13.462, 2.04], [-5.77, 9.616, 2.04], [1.923, 5.77, 2.04], [1.923, 9.616, 2.04], [-1.923, 9.616, 2.04], [5.77, 5.77, 2.04], [-1.923, 3.846, 3.4], [-1.923, 7.693, 3.4], [-5.77, 7.693, 3.4], [1.923, 3.846, 3.4], [1.923, 7.693, 3.4], [1.923, 11.539, 3.4], [-1.923, 11.539, 3.4], [5.77, 7.693, 3.4], [0.0, 0.0, 4.76], [0.0, 3.846, 4.76], [-3.846, 3.846, 4.76], [-3.846, 7.693, 4.76], [3.846, 3.846, 4.76], [3.846, 7.693, 4.76], [0.0, 7.693, 4.76], [0.0, 11.539, 4.76], [-0.0, 1.892, 6.151], [-0.088, 5.769, 6.082], [-3.809, 5.766, 6.141], [-3.854, 9.602, 6.152], [3.784, 5.775, 6.059], [3.821, 9.616, 6.137], [0.022, 9.614, 6.128], [0.053, 13.483, 6.106], [5.743, 5.823, 7.308], [1.826, 5.741, 7.361], [-1.894, 9.623, 7.479], [5.738, 9.562, 7.495], [-5.711, 5.771, 7.51], [-5.778, 9.536, 7.554], [1.916, 9.617, 7.554], [-1.918, 5.753, 7.573], [-1.939, 11.659, 8.657], [1.806, 3.854, 8.749], [1.896, 7.591, 8.786], [-1.928, 3.738, 8.887], [5.631, 7.601, 8.838], [-1.882, 7.75, 8.906], [1.896, 11.573, 8.929], [-5.731, 7.613, 9.006], [3.779, 4.432, 9.823], [-0.118, 12.196, 10.076], [-0.141, 14.662, 10.079], [3.711, 6.849, 10.086], [-0.003, 3.628, 10.232], [0.083, 7.612, 10.278], [3.839, 11.409, 10.26], [-3.713, 7.766, 10.386], [-2.822, 5.87, 11.523], [-0.23, 5.601, 11.554], [3.378, 9.359, 11.591], [0.735, 9.467, 11.67], [5.457, 7.771, 11.694], [-1.216, 10.998, 11.788], [-3.713, 11.021, 11.834], [0.234, 0.699, 11.897], [-2.282, 8.671, 12.306], [1.111, 3.06, 12.44], [-0.69, 13.581, 12.431], [2.839, 6.929, 12.502], [-3.666, 3.845, 12.689], [1.705, 12.552, 13.584], [-1.306, 3.231, 13.79], [-3.907, 6.74, 13.703], [0.27, 7.805, 13.773], [-4.45, 9.434, 13.802], [2.21, 9.85, 13.76], [-1.721, 5.93, 13.731], [0.726, 5.122, 13.843], [-2.372, 11.521, 13.873], [4.92, 6.385, 13.863], [4.464, 8.931, 13.816], [-6.36, 7.502, 13.932], [-0.149, 10.492, 13.925], [3.018, 4.573, 13.906], [6.709, 8.213, 13.988], [-2.068, 8.732, 14.88], [2.694, 7.104, 14.896], [-0.553, 13.37, 14.942], [1.005, 2.597, 14.998], [-3.647, 4.102, 14.993], [-5.523, 5.986, 16.183], [0.629, 9.082, 16.205], [-0.872, 4.429, 16.288], [5.272, 7.506, 16.198], [-3.974, 10.617, 16.251], [-1.278, 11.024, 16.318], [-2.807, 6.394, 16.206], [3.328, 9.452, 16.277], [1.819, 4.882, 16.333], [-7.424, 7.969, 16.382], [1.436, 11.436, 16.232], [-0.128, 6.793, 16.281], [-1.669, 2.21, 16.349], [4.519, 5.292, 16.22], [-4.719, 8.331, 16.306], [-0.479, 13.33, 17.521], [-2.055, 8.686, 17.474], [-3.563, 4.073, 17.513], [2.599, 7.172, 17.544], [1.028, 2.595, 17.551], [-0.104, 10.657, 18.752], [-1.652, 6.025, 18.665], [4.464, 9.112, 18.787], [2.956, 4.51, 18.804], [-6.284, 7.579, 18.824], [2.235, 9.873, 18.792], [0.666, 5.256, 18.783], [6.828, 8.354, 18.837], [-2.414, 11.418, 18.745], [-3.957, 6.827, 18.658], [1.828, 12.578, 18.771], [0.278, 7.956, 18.708], [-1.275, 3.337, 18.812], [4.906, 6.416, 18.754], [-4.346, 9.511, 18.768], [-0.484, 13.368, 20.035], [-2.014, 8.74, 19.976], [-3.595, 4.061, 20.048], [2.59, 7.192, 20.038], [1.039, 2.566, 20.055], [-5.521, 6.01, 21.332], [0.638, 9.113, 21.149], [-0.869, 4.474, 21.252], [5.253, 7.55, 21.274], [-3.96, 10.62, 21.287], [-1.3, 11.053, 21.177], [-2.812, 6.409, 21.063], [3.321, 9.521, 21.332], [1.816, 4.862, 21.293], [-7.437, 7.978, 21.326], [1.401, 11.463, 21.325], [-0.096, 6.84, 21.218], [-1.677, 2.219, 21.332], [4.489, 5.319, 21.284], [-4.734, 8.37, 21.254]]}}], "notes_on_the_results": {"notes": ["in its cell the two crystals have mixed, so the interface isn't abrupt: the barrier there is that of the mixed layer found, and not of the contact's own crystal and face, and the interface energy includes the heat of that reaction, as far as this thin cell and short search let it go"]}, "run_times": ["structure search with the learned potential PET-MAD (248 atoms): 1,622 s on 16 vCPUs (AMD EPYC).", "r²SCAN relaxation in our DFT code (248 atoms): 842 s on 16 vCPUs (Intel Xeon).", "r²SCAN single point in our DFT code (248 atoms): 1,717 s on 60 vCPUs (Intel Xeon)."]}